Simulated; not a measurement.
{"formula": "Cr", "space_group": "Im-3m", "property": "relaxed structure and ground state", "method": {"name": "LDA", "program": "dft", "in_general": "The crystal is relaxed with density functional theory in a plane-wave PAW code, using LDA, the local density approximation, with spin. DFT starts from a learned potential's guess (PET-MAD or PET-OMat) where that lies near the starting structure, and from the starting structure too where the guess goes far. A few collinear magnetic orders are tried wherever a moment survives, and the relaxation keeps the starting symmetry unless such an order lowers it. All this is at 0 K, for perfectly ordered crystals, without zero-point energy, spin–orbit coupling, a Hubbard U or long-range dispersion forces."}, "values": {"volume_Å3_per_atom": 10.84, "density_g_per_cm3": 7.97, "formation_energy_eV_per_atom": 0.0, "band_gap_eV": 0.0, "magnetic_order": "none"}, "structure": {"cell": {"a": 2.788}, "sites": [["Cr", "2a", 0, 0, 0]], "relaxed_in": "LDA", "starting_structure": "a measured one from the Crystallography Open Database", "before_relaxation": {"space_group": "Im-3m", "cell": {"a": 2.884}, "sites": [["Cr", "2a", 0, 0, 0]]}}, "measured": ["Measured at an unlisted temperature: a = 2.884 Å (National Bureau of Standards (U.S.), Circular 539, 5, 1955; COD 5000220). The relaxed volume is 9.7% smaller."], "notes_on_the_results": {"notes": ["Relaxed Cr: space group Im-3m, 1 atom in the primitive cell, 10.84 Å³ per atom, 7.97 g/cm³", "Neighbours: Cr has 14 Cr (8 at 2.41 and 6 at 2.79 Å).", "Formation energy: 0.000 eV per atom, from bcc Cr (space group Im-3m).", "Magnetism: no moments. No lower state came from starting with parallel or opposed spins.", "Band gap (LDA): none, so it is a metal. The density of states at the Fermi level, averaged over about 0.1 eV, is 0.66 per eV per atom."]}, "run_times": {"this_calculation": ["LDA single point, 14 runs: from 1 s (1 atom, 10×10×10 k-mesh, spin-polarised) to 7 s (4 atoms, 2,000 k-points, spin-polarised, light settings) on 4 vCPUs, summing to 40 s.", "LDA relaxation, 4 runs: from 2 s (1 atom, 21×21×21 k-mesh, 4 steps) to 8 s (2 atoms, 3,456 k-points, spin-polarised, 6 steps) on 4 vCPUs (AMD EPYC), summing to 20 s.", "LDA single point with band energies (1 atom, 16×16×16 k-mesh, bands at 572 k-points): 1 s on 4 vCPUs (AMD EPYC).", "Together these used 4.1 vCPU-minutes."]}}